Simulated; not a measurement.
{"material": "amorphous Ti₆₈Nb₃₂ oxide", "family": "optical oxide films and glasses", "design": {"base": "Ti", "second": "Nb", "second_percent": 32, "third": null, "third_percent": 0, "fourth": null, "fourth_percent": 0}, "nominal_atomic_percent": {"Nb": 10.13, "O": 68.35, "Ti": 21.52}, "method": "One cell of this glass, which learned potentials quenched from the melt and DFT then relaxed. One cell's values scatter about the glass's. Springs kept the hot anions from pairing. So fast a quench leaves more disorder than a real glass has, and the composition may really crystallise or unmix. VASP then calculated the cells in r²SCAN+rVV10 at one k-point, without spin. A cell counts as relaxed if no force is over 0.15 eV/Å. A learned potential proposes how the ions follow a strain or a field, and directions in which it slides are pinned. That can leave one cell's modulus a fifth too high. The moduli are Voigt's averages, an upper bound. Neighbours are counted within 1.32 times the cation's usual distance to its three nearest anions, and their means are over the cations. The mean bond length averages each kind of bond's median. The formation energy is from the elements' crystals and molecules, whose runs had their own cutoff and k-meshes, with no correction. The electrons' responses are plain r²SCAN's. The spectrum is of independent electrons on a finer mesh, with the empty bands raised by HSE06's shift. Tauc's line is fitted where α is 30,000 to 200,000 per cm, and no gap is given where it ends well below the cells' lowest transitions. The index is at 633 nm, from ε∞ in a finite field, with that spectrum's dispersion.", "check_against_measurements": {"summary": "Against measurements on dense films and bulk glasses of oxides and oxynitrides, this method's mean error, and its root-mean-square error in a change, were: density 1% low and 5% (45 cases); Young's modulus 18% low and 21% (29 cases); index 1% high and 3% (34 cases); dielectric constant κ 3% low and 37% (76 cases); Tauc gap 13% low and 23% (31 cases, and 1 with no value). Over amorphous materials of all sorts, they were 1% high and 2% for 50 bond lengths, and 1% high and 13% for 53 coordination numbers. No formation energy or thermal conductivity was compared.", "properties": {"density": {"bar": "met", "least_change_taken_as_resolved": "12%"}, "Young's modulus": {"bar": "missed, with an error in a change of 21% (23% among films), against a bar of 11% and 64% for predicting no change", "least_change_taken_as_resolved": "26%"}, "refractive index": {"bar": "missed, with an error in a change of 4.1% among films, against a bar of 3.5% and 19% for predicting no change", "least_change_taken_as_resolved": "7%"}, "dielectric constant κ": {"bar": "missed, with an error in a change of 37% (45% among films), against a bar of 15% and 90% for predicting no change", "least_change_taken_as_resolved": "57%"}, "Tauc gap": {"bar": "missed, with an error in a change of 23%, against a bar of 9% and 39% for predicting no change", "least_change_taken_as_resolved": "26%"}, "mean bond length": {"bar": "missed, with an error in a change of 2.7% among films, against a bar of 2% and 22% for predicting no change", "least_change_taken_as_resolved": "4%"}, "mean coordination number": {"bar": "missed, with an error in a change of 13% (15% among films), against a bar of 10% and 69% for predicting no change", "least_change_taken_as_resolved": "17%"}}}, "atoms_in_the_cell": {"Nb": 10, "O": 67, "Ti": 21}, "density_g_per_cm3": 4.107, "youngs_modulus_gpa": 103.482, "mean_coordination": 5.677, "mean_bond_length_angstrom": 1.941, "formation_energy_ev_per_atom": -3.12, "bulk_modulus_gpa": 94.771, "shear_modulus_gpa": 39.257, "failures": [], "structure_from_the_learned_potential": {"cubic_cell_side_angstrom": 10.685, "positions_angstrom": {"Nb": [[10.492, 10.04, 7.622], [7.639, 8.467, 7.673], [8.1, 1.078, 3.023], [10.684, 0.529, 0.531], [6.225, 2.601, 5.773], [2.859, 9.368, 1.06], [2.867, 5.897, 3.617], [3.005, 2.84, 5.156], [6.096, 1.981, 0.526], [1.655, 5.744, 0.446]], "O": [[5.163, 6.929, 6.118], [3.461, 10.178, 2.658], [3.05, 5.146, 1.886], [8.668, 7.935, 1.656], [2.06, 10.674, 10.547], [5.933, 6.311, 0.175], [6.321, 4.455, 5.532], [1.236, 8.959, 7.16], [9.438, 8.134, 8.484], [6.529, 0.445, 1.629], [10.646, 7.067, 0.067], [1.152, 1.437, 1.902], [6.672, 9.234, 5.87], [0.788, 6.267, 2.391], [1.909, 3.685, 3.758], [4.227, 1.402, 4.823], [8.758, 5.47, 8.893], [7.289, 9.272, 10.222], [3.548, 0.173, 7.777], [7.89, 2.6, 1.685], [1.68, 9.224, 4.51], [0.699, 9.39, 1.546], [1.648, 6.335, 9.261], [10.475, 10.438, 9.521], [2.592, 7.569, 1.003], [4.581, 1.506, 10.18], [9.093, 0.031, 1.398], [9.547, 2.229, 8.458], [7.239, 1.621, 9.73], [5.812, 9.28, 8.264], [9.811, 9.301, 5.828], [3.84, 4.72, 4.697], [8.422, 10.386, 7.701], [8.151, 5.2, 0.644], [5.751, 5.383, 2.471], [0.354, 4.51, 0.295], [1.507, 6.424, 4.877], [2.973, 5.515, 7.044], [6.836, 1.839, 4.17], [5.348, 5.169, 8.269], [4.429, 3.166, 6.552], [4.193, 7.508, 9.156], [4.214, 9.513, 5.399], [6.906, 7.508, 3.852], [4.899, 2.97, 1.709], [0.498, 0.933, 7.047], [9.693, 1.539, 3.807], [4.39, 9.489, 0.051], [1.679, 3.207, 6.441], [0.309, 4.523, 8.045], [9.926, 7.554, 4.049], [3.399, 4.902, 10.317], [7.986, 9.935, 3.561], [0.169, 6.73, 6.958], [10.255, 3.823, 2.652], [10.319, 4.651, 5.279], [1.785, 1.31, 4.563], [8.13, 7.342, 6.284], [8.435, 5.575, 3.151], [6.13, 8.223, 1.515], [6.129, 3.873, 10.442], [6.887, 7.159, 8.823], [3.974, 7.339, 3.682], [9.992, 2.219, 0.256], [1.876, 2.257, 9.135], [6.107, 1.082, 7.111], [7.778, 2.776, 6.753]], "Ti": [[7.121, 6.433, 2.039], [10.484, 7.814, 1.702], [10.278, 6.464, 8.785], [3.488, 5.961, 8.788], [5.387, 8.052, 4.841], [0.637, 8.171, 5.527], [5.659, 8.161, 10.145], [8.328, 8.414, 4.717], [1.004, 5.167, 6.466], [0.547, 2.647, 7.972], [4.897, 5.114, 6.507], [9.315, 3.774, 1.086], [4.837, 4.636, 1.037], [7.946, 1.479, 8.09], [7.49, 9.413, 1.265], [3.113, 0.953, 9.335], [0.673, 2.305, 3.329], [2.996, 10.501, 4.354], [7.043, 5.382, 9.607], [5.1, 10.264, 6.971], [10.092, 5.511, 3.735]]}}, "structure_relaxed_by_dft": {"cubic_cell_side_angstrom": 10.672, "positions_angstrom": {"Nb": [[10.396, 10.195, 7.591], [7.576, 8.428, 7.613], [8.109, 1.139, 3.085], [10.603, 0.572, 0.47], [6.395, 2.81, 5.948], [2.771, 9.36, 1.057], [2.785, 5.858, 3.633], [3.116, 2.834, 5.056], [6.105, 2.023, 0.576], [1.636, 5.74, 0.45]], "O": [[5.148, 6.996, 6.125], [3.395, 10.119, 2.664], [3.045, 5.181, 1.866], [8.589, 7.97, 1.632], [1.959, 0.003, 10.571], [5.914, 6.299, 0.194], [6.402, 4.628, 5.576], [1.075, 8.877, 7.271], [9.353, 8.129, 8.491], [6.486, 0.5, 1.732], [10.615, 7.068, 0.116], [1.071, 1.532, 1.802], [6.681, 9.231, 5.8], [0.786, 6.257, 2.401], [1.94, 3.73, 3.704], [4.223, 1.336, 4.819], [8.756, 5.477, 8.916], [7.161, 9.393, 10.237], [3.661, 0.149, 7.748], [7.913, 2.605, 1.724], [1.656, 9.173, 4.623], [0.67, 9.369, 1.591], [1.589, 6.305, 9.227], [10.416, 10.307, 9.525], [2.568, 7.559, 0.958], [4.692, 1.494, 10.139], [9.054, 0.087, 1.402], [9.729, 1.633, 7.995], [7.383, 1.619, 9.825], [5.776, 9.229, 8.161], [9.768, 9.345, 5.824], [3.896, 4.715, 4.665], [8.314, 10.282, 7.709], [8.137, 5.19, 0.659], [5.729, 5.399, 2.476], [0.363, 4.48, 0.305], [1.422, 6.36, 4.883], [2.944, 5.49, 7.019], [7.022, 1.974, 4.371], [5.318, 5.207, 8.246], [4.542, 3.188, 6.505], [4.157, 7.492, 9.174], [4.226, 9.503, 5.352], [6.868, 7.542, 3.793], [4.886, 2.998, 1.717], [1.006, 0.725, 6.953], [9.741, 1.53, 3.823], [4.223, 9.608, 10.557], [1.828, 3.131, 6.381], [0.307, 4.211, 7.995], [9.898, 7.564, 4.021], [3.378, 4.899, 10.284], [7.973, 9.96, 3.563], [0.107, 6.599, 6.996], [10.2, 3.846, 2.615], [10.302, 4.523, 5.252], [1.815, 1.342, 4.419], [8.116, 7.311, 6.231], [8.423, 5.615, 3.16], [6.004, 8.283, 1.465], [6.117, 3.874, 10.419], [6.87, 7.188, 8.896], [3.893, 7.317, 3.69], [9.92, 2.242, 0.018], [2.06, 2.114, 9.103], [6.255, 1.088, 7.049], [7.671, 3.075, 7.27]], "Ti": [[7.11, 6.439, 2.042], [10.414, 7.821, 1.774], [10.209, 6.566, 8.836], [3.428, 5.96, 8.768], [5.327, 8.045, 4.769], [0.582, 8.137, 5.661], [5.602, 8.205, 10.132], [8.304, 8.433, 4.68], [0.935, 5.029, 6.513], [0.795, 2.396, 7.862], [4.863, 5.19, 6.49], [9.31, 3.773, 1.01], [4.82, 4.688, 1.025], [7.901, 1.429, 8.156], [7.394, 9.468, 1.296], [3.253, 0.74, 9.389], [0.676, 2.36, 3.279], [2.915, 10.458, 4.365], [7.017, 5.385, 9.578], [5.164, 10.287, 6.854], [10.081, 5.496, 3.751]]}}, "run_times": ["melt and quench on the learned potential PET-MAD-S 1.6 (with VASP's single points, to correct its pressure), 6 runs (98 to 101 atoms): 5,033 to 6,999 s each on 4 vCPUs (AMD EPYC, Intel Xeon).", "r²SCAN+rVV10 relaxation in VASP, 6 runs (98 to 101 atoms): 640 to 1,915 s each on 16 vCPUs (AMD EPYC).", "r²SCAN response to a field in VASP, 4 runs (98 to 101 atoms): 1,493 to 2,691 s each on 16 vCPUs (AMD EPYC, Intel Xeon).", "r²SCAN response to a field in VASP (again, by damped steps, as the Born charges had missed their sum rule) (98 atoms): 2,204 s on 16 vCPUs (Intel Xeon).", "r²SCAN+rVV10 force constants in VASP, 4 runs (98 to 101 atoms): 825 to 1,284 s each on 16 vCPUs (AMD EPYC).", "r²SCAN+rVV10 elastic constants in VASP, 6 runs (98 to 101 atoms): 1,148 to 2,426 s each on 16 vCPUs (AMD EPYC).", "HSE06 levels in VASP, 4 runs (98 to 101 atoms): 238 to 337 s each on 16 vCPUs (AMD EPYC, Intel Xeon).", "r²SCAN optical spectrum in VASP, 4 runs (98 to 101 atoms): 577 to 1,075 s each on 16 vCPUs (AMD EPYC, Intel Xeon)."]}